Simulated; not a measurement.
{"formula": "DyNiGe2", "space_group": "Immm", "property": "orbital make-up of the electronic states", "method": {"name": "r²SCAN, with Löwdin's projections of the states", "program": "our DFT code", "known_error": "In our tests on 61 crystals, our DFT code and VASP agreed within 0.05 eV on a centre and 1 point on a share nine times in ten, but another choice of orbitals often changes a share by 10 to 60% of itself, and typically moves a centre by 0.1 eV, or by 0.3 for an early metal's d and 0.7 for a metal's p."}, "notes": ["Our DFT code projects the states on free atoms' orbitals, made orthogonal by Löwdin's method, and our own script averages over energy, so counts and shares are approximate.", "A shell's centre is the mean energy of the middle 80% of its filled states, over all its element's atoms, and its marks are the means around their 10% and 90% points. Its count includes its share of the bonds, so a formally empty shell has one too.", "Energies are from the Fermi level, and states are counted down to −12 eV, or −17 for Dy 5d, Ge 4s and Ge 4p. A shell may have gaps between its marks, so its centre is a mean and needn't be a level. Weight in a distant band can pull a mark far out, and the centre too.", "Densities of states are of both spins, and are converged to about 5%, except beside narrow peaks and in dips. Those at the Fermi level are averaged over about 0.1 eV, so beside a steep edge they take in its tail.", "The rest of the states lies in shells that aren't named, such as most elements' outer s, or in no orbital, as between the atoms. Most metals' empty p shells aren't projected on, so their neighbours' counts and shares take in part of that weight.", "The d shell of Dy is wide enough to take in part of the neighbours' states, so its weight in the filled states and at the Fermi level can be too high.", "The remaining notes are on the crystal's structure and ground state.", "A real form can lie above another if it is made at high pressure or temperature. DFT can also misrank two forms, as r²SCAN puts rutile above anatase, and hcp Co above bcc.", "Dy is calculated as trivalent, with its 4f electrons held in the core, so their moment and levels are left out. Its PAW file is pslibrary's, regenerated with an added f projector that was set by agreement with VASP."], "structure": {"cell": {"a": 4.142, "b": 8.449, "c": 15.874}, "sites": [["Dy", "4g", 0, 0.2415, 0], ["Dy", "4i", 0, 0, 0.2043], ["Ni", "8l", 0, 0.2495, 0.3517], ["Ge", "4i", 0, 0, 0.4208], ["Ge", "4j", 0.5, 0, 0.0768], ["Ge", "8l", 0, 0.3423, 0.1961]], "relaxed_in": "r²SCAN", "starting_structure": "a measured one from the Crystallography Open Database"}, "values": {"filled_shells": {"Dy 5d": {"electrons_per_atom": 2.3, "centre_eV": -3.09, "lower_mark_eV": -8.9, "upper_mark_eV": -0.6}, "Ni 3d": {"electrons_per_atom": 8.9, "centre_eV": -2.4, "lower_mark_eV": -3.7, "upper_mark_eV": -1.3}, "Ge 4s": {"electrons_per_atom": 1.4, "centre_eV": -9.01, "lower_mark_eV": -11.3, "upper_mark_eV": -4.2}, "Ge 4p": {"electrons_per_atom": 2.9, "centre_eV": -3.44, "lower_mark_eV": -7.3, "upper_mark_eV": -1.1}}, "states_at_the_fermi_level_per_eV_per_atom": 0.36, "mean_states_per_eV_per_atom_in_ranges_from_the_fermi_level": {"−1.5 to 0 eV": 0.5, "−0.3 to 0 eV": 0.32, "0 to 0.3 eV": 0.33, "0 to 1.5 eV": 0.33}, "shares_at_the_fermi_level_percent": {"Dy 5d": 33, "Ge 4p": 31, "Ni 3d": 26, "Ge 4s": 5, "the rest": 6}, "states_at_the_fermi_level_per_eV_per_atom_of_its_element": {"Dy 5d": 0.47, "Ni 3d": 0.37, "Ge 4s": 0.034, "Ge 4p": 0.22}}, "ground_state": {"method": "r²SCAN", "program": "our DFT code", "energy_above_hull_meV_per_atom": 9, "magnetic_order_without_4f_moments": "none"}, "notes_on_the_results": {"notes": ["Within 1.5 eV of the Fermi level the density of states, per eV and atom and averaged over about 0.1 eV, is highest (0.92) at −1.20 eV. Within 1.5 eV of the Fermi level it is lowest (0.25) at +0.65 eV.", "The remaining notes are on the crystal's structure and ground state.", "The crystal lies 9 meV per atom above another structure of this formula, one from the Materials Project in space group Cmcm."]}, "run_times": {"this_property": ["Our DFT code, r²SCAN single point with density of states (16 atoms, 9×9×9 k-mesh, 16×16×16 k-mesh for the density of states): 1.8 min on 16 vCPUs (AMD EPYC)."]}}